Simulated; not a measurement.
{"formula": "Ti5MoFe4", "space_group": "P4/mmm", "property": "plasma frequency and Fermi velocity", "method": {"name": "r²SCAN", "program": "The DFT code and BoltzTraP2 26.3.1", "known_error": "In our tests on 28 metals, its plasma frequencies missed the measured ones by 13% in the median and were mostly too high, most of all in the magnets Fe and FeSn, at 1.7 and 2.6 times the measured."}, "notes": ["BoltzTraP2 interpolated the bands from 2484 irreducible k-points. The sums over the Fermi surface are at 300 K, without spin–orbit coupling. The plasma frequency is Drude's, unscreened. All electrons are taken to have one mean free path λ, which isn't calculated. Correlations that make electrons heavier are left out.", "The remaining notes are on the crystal's structure and ground state.", "r²SCAN puts the magnetic metals Cr, Fe and Co too low in energy beside many of their compounds, so one that has been made can seem unstable, most of all where that element is among its competing phases."], "structure": {"cell": {"a": 2.969, "c": 15.11}, "sites": [["Ti", "1a", 0, 0, 0], ["Ti", "2g", 0, 0, 0.194], ["Ti", "2g", 0, 0, 0.3881], ["Mo", "1d", 0.5, 0.5, 0.5], ["Fe", "2h", 0.5, 0.5, 0.0965], ["Fe", "2h", 0.5, 0.5, 0.2897]], "relaxed_in": "r²SCAN", "starting_structure": "a calculated one from the Alexandria database"}, "values": {"plasma_frequency_eV": 4.12, "rms_fermi_velocity_1e5_m_per_s": 4.45, "resistivity_times_mean_free_path_1e-16_ohm_m2": 13.8, "lowest_plasma_frequency_eV": 2.67, "highest_plasma_frequency_eV": 4.68, "resistivity_times_mean_free_path_along_best_axis_1e-16_ohm_m2": 10.6, "resistivity_times_mean_free_path_along_worst_axis_1e-16_ohm_m2": 34.5}, "ground_state": {"method": "r²SCAN", "program": "dft", "energy_above_hull_meV_per_atom": 45, "magnetic_order": "none"}, "notes_on_the_results": {"notes": ["The plasma frequency is 4.68 eV in the ab plane and 2.67 along c, with a root mean square of 4.12. On their own k-mesh, these sums have 0.44 states per eV and atom at the Fermi level.", "The resistivity times λ is 10.6 × 10⁻¹⁶ Ω m² in the ab plane and 34.5 along c, with a harmonic mean of 13.8."]}, "run_times": {"this_property": ["r²SCAN single point with band energies (10 atoms, 507 k-points, bands at 70 k-points): 22 s on 4 vCPUs (AMD EPYC).", "r²SCAN single point with band energies, 9 runs (10 atoms, 507 k-points): from 10 s (bands at 156 k-points) to 26 s (bands at 1,242 k-points) on 16 vCPUs (AMD EPYC), summing to 2.9 min.", "BoltzTraP2, band interpolation and Boltzmann transport, 5 runs (10 atoms, 8 bands): from 5 s (156 irreducible k-points) to 58 s (2,484 irreducible k-points) on 4 vCPUs (AMD EPYC), summing to 85 s.", "Together these used 53 vCPU-minutes."]}}